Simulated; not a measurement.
{"formula": "GeSe2", "space_group": "I-42d", "property": "doping limits", "method": {"name": "r²SCAN+rVV10 supercells of the charged native defects, at one k-point, corrected for their size, and set against HSE06's band edges, with the energies of some that come near setting a limit from a larger supercell of 96 atoms", "program": "VASP 6.6.1, with our DFT code for the band edges and the permittivity, and pydefect 0.10.1 for the correction", "known_error": "Where two crystals' limits differed by 0.75 eV or more, the one with the lower value had reached the higher measured carrier density in 26 of 26 p-type pairs, mostly against three oxides, and 36 of 47 n-type ones, and in wide gaps the limits can be too hopeful by 0.7 eV or more."}, "notes": ["The limits are from vacancies of Ge and Se; interstitial Ge and Se; the antisites Se on Ge and Ge on Se. Net charges are in brackets, with any spin. With its electrons paired, each is taken at its usual charges. Unpaired electrons are tried where one of those states has a level for them. A listed state needn't be the defect's stable one anywhere in the gap, and at a high charge may include carriers that the host traps beside it. The supercell has 48 atoms, and its images lie 11.6 Å apart. There, at one mean-value k-point, away from Γ, VASP relaxed 27 defect structures with PBEsol, and then, with r²SCAN+rVV10, each defect's best at each charge that it held. A relaxation stops, often at its first step in the second functional, once it is predicted to gain under 4 meV more in the first or 8 meV in the second, and that gain is counted. One that runs out of steps may have up to 50 meV left. The size correction (after Kumagai and Oba) uses a static permittivity of 9.4 to 10.5 by axis.", "A limit is the Fermi level at which the first of these native defects costs nothing, and says nothing of whether a dopant dissolves or is shallow.", "The remaining notes are on the crystal's structure and ground state.", "The gap in r²SCAN+rVV10 is typically 20 to 30% too narrow, by our tests."], "values": {"host_band_gap_eV": 2.37, "p_type_limit_above_valence_band_eV": -0.23, "n_type_limit_below_conduction_band_eV": null, "growth_for_these_limits": "the best for each doping"}, "structure": {"cell": {"a": 5.796, "c": 9.631}, "sites": [["Ge", "4a", 0, 0, 0], ["Se", "8d", 0.2475, 0.25, 0.125]], "relaxed_in": "r²SCAN+rVV10", "starting_structure": "a calculated one from the Materials Project"}, "ground_state": {"method": "r²SCAN+rVV10", "program": "our DFT code", "energy_above_hull_meV_per_atom": 0, "magnetic_order": "none"}, "notes_on_the_results": {"notes": ["Aligned by the mean electrostatic potential, HSE06's valence-band top lies 0.26 eV below r²SCAN+rVV10's, and its conduction-band bottom 0.30 eV above r²SCAN+rVV10's, whose gap is 1.80 eV with the supercell's settings. The chemical potentials are bounded by the crystal's competing phases, calculated in our DFT code with r²SCAN+rVV10 at 0 K. Any lower form of its own formula is ignored.", "With r²SCAN+rVV10, VASP also relaxed the defects that come within 0.2 eV of setting the p-type limit in a larger supercell, of 96 atoms whose images lie 15.1 Å apart, and corrected them likewise. That changed their energies by −0.05 eV for interstitial Ge (2+), +0.18 eV for interstitial Ge (4+), +0.07 eV for interstitial Ge (3+, spin 1/2) and −0.13 eV for Se on Ge (2+). The results include those changes, while the structures and the other defects' energies are the first cell's. The first cell alone gave a p-type limit of −0.25 eV. In our tests, doubling the cell once more moved such defects' pinning levels by 0.03 eV on average, either way, and by 0.16 at most.", "p-type limit: −0.23 eV, counted from the valence-band top into the gap, and so inside the band. Only with the Fermi level there would interstitial Ge (2+) cost nothing. By HSE06's edges that is too near the edge to tell whether p-type doping is hindered. This is in the growth that favours p-type doping most, with chemical potentials, counted from the elements at 0 K, of −0.90 eV for Ge and 0.00 eV for Se, in equilibrium with elemental Se.", "In that growth, with the Fermi level at the valence-band top, the formation energies, in the order in which the donors would pin it, are 0.46 eV for interstitial Ge (2+), 0.59 eV for Se on Ge (2+), 1.27 eV for interstitial Ge (4+), 1.13 eV for interstitial Ge (3+, spin 1/2), 1.03 eV for the Se vacancy (2+), 1.26 eV for Se on Ge (+, spin 1/2), 1.85 eV for the Se vacancy (+, spin 1/2) and 1.88 eV for interstitial Ge (+, spin 1/2). Where a defect costs more at a greater charge, by these energies it never takes that charge with the Fermi level in the gap. Interstitial Ge (2+) has 6 Se at 2.66 to 3.24 Å.", "n-type limit: not settled, since the whole cell rearranged around one form of interstitial Se (2−), which might pin first. The structures that did settle put it at 0.12 eV or more, counted from the conduction-band bottom into the gap. With the Fermi level at that value, the Se vacancy (2−) costs nothing. This is in the same growth.", "In that growth, with the Fermi level at the conduction-band bottom, the formation energies, in the order in which the acceptors would pin it, are −0.25 eV for the Se vacancy (2−), 0.03 eV for the Ge vacancy (3−, spin 1/2), 0.11 eV for the Ge vacancy (4−), 0.70 eV for interstitial Se (2−), 1.12 eV for Ge on Se (3−, spin 1/2), 0.91 eV for Ge on Se (2−), 0.50 eV for the Se vacancy (−, spin 1/2), 1.33 eV for interstitial Se (−, spin 1/2) and 1.84 eV for Ge on Se (−, spin 1/2). Where a defect costs more at a greater charge, by these energies it never takes that charge with the Fermi level in the gap. Around the Se vacancy (2−), its 2 nearest Ge (at first 2.37 Å away) move about 0.4 Å inwards.", "The Se vacancy (3+) is left out, since it doesn't hold that charge here, and takes electrons from the valence band or from distant atoms. Whether a defect holds a charge was tested only in PBEsol or r²SCAN, so a state that is left out might be held with the Fermi level between r²SCAN's band edge and HSE06's. The p-type limit lies beyond r²SCAN's own band edge, so such a state could pin the Fermi level sooner. A hole or an electron in a wide orbital that is made of a band's own states is taken to move with that band's edge from r²SCAN to HSE06. The formation energies above include that change, which is 0.26 eV for interstitial Ge (3+, spin 1/2)."]}, "run_times": {"this_property": ["Our DFT code, r²SCAN single point, 2 runs (6 atoms): 5 s (75 k-points) and 11 s (245 k-points) on 4 vCPUs (Intel Xeon 6975P-C).", "Our DFT code, r²SCAN single point with band energies, 3 runs (6 atoms): from 4 s (5×5×5 k-mesh, bands at 4 k-points) to 8 s (75 k-points, bands at 29 k-points) on 4 vCPUs, summing to 18 s.", "Our DFT code, HSE06 single point with band energies (6 atoms, 75 k-points, bands at 8 k-points): 40 s on 16 vCPUs (AMD EPYC).", "Our DFT code, r²SCAN DFPT Γ-point phonons, permittivity and Born charges with their ground state (6 atoms, 5×5×5 k-mesh, 5×5×5 k-mesh for the density and further k-points of its own for the field's response): 64 s on 4 vCPUs (Intel Xeon 6975P-C).", "pydefect, finite-size charge corrections, 49 runs: 2 to 3 s each on 4 vCPUs, summing to 99 s.", "Its runs, timed or not, include those on the perfect crystal, and any on an element, but not those behind its hull of competing phases."]}}